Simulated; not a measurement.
{"formula": "C17H23Cl2N3O2Zn", "space_group": "P1", "property": "refractive index and optical absorption", "method": {"name": "r²SCAN+rVV10 by independent particles, moved to HSE06's gap, without excitons, local fields, phonons or spin–orbit coupling", "program": "dft", "known_error": "In our tests on three crystals of molecules or rare-gas atoms the refractive index was 6 to 9% too high, partly because their relaxed cells are denser than the measured ones."}, "notes": ["Local fields, which are strong in a molecule or a molecular ion, would lower the index most along its bonds, and can halve the birefringence, though they hardly changed a carbonate's.", "The onsets rest on HSE06's gap, which is too narrow in such crystals, and leave out excitons, which lower a real edge and so take back much of that error, or reverse it. In our two tests, that gap lay 0.3 and 0.4 eV above the measured edge of absorption.", "Coordinates of k are in the reciprocal axes of the conventional cell.", "The remaining notes are on the crystal's structure and ground state.", "In a crystal of molecules, the gap in r²SCAN+rVV10 was typically 35 to 45% narrower than by G₀W₀ in our tests."], "structure": {"cell": {"a": 7.337, "b": 8.311, "c": 8.531, "alpha": 113.54, "beta": 97.68, "gamma": 101.83}, "sites": [["N", "1a", 0, 0, 0], ["N", "1a", 0.1818, 0.7454, 0.882], ["N", "1a", 0.4445, 0.8314, 0.7201], ["H", "1a", 0.0642, 0.5586, 0.4627], ["H", "1a", 0.0383, 0.277, 0.8865], ["H", "1a", 0.1127, 0.179, 0.4364], ["H", "1a", 0.1407, 0.363, 0.1897], ["H", "1a", 0.2576, 0.1487, 0.2825], ["H", "1a", 0.3016, 0.3628, 0.4609], ["H", "1a", 0.2596, 0.777, 0.3887], ["H", "1a", 0.3184, 0.3607, 0.7743], ["H", "1a", 0.3785, 0.7978, 0.2279], ["H", "1a", 0.3918, 0.6219, 0.29], ["H", "1a", 0.4467, 0.1164, 0.6123], ["H", "1a", 0.5405, 0.1308, 0.4376], ["H", "1a", 0.6046, 0.5721, 0.4543], ["H", "1a", 0.6178, 0.9846, 0.1121], ["H", "1a", 0.6934, 0.8815, 0.426], ["H", "1a", 0.6986, 0.1883, 0.6401], ["H", "1a", 0.7268, 0.9639, 0.7389], ["H", "1a", 0.8085, 0.6858, 0.6369], ["H", "1a", 0.7945, 0.0687, 0.3129], ["H", "1a", 0.8198, 0.1728, 0.0239], ["H", "1a", 0.8759, 0.3743, 0.4409], ["H", "1a", 0.8583, 0.467, 0.2877], ["H", "1a", 0.8522, 0.505, 1.004], ["Zn", "1a", 0.2451, 0.9847, 0.8477], ["C", "1a", 0.0343, 0.7036, 0.9485], ["C", "1a", 0.0546, 0.2974, 0.2548], ["C", "1a", 0.0789, 0.4108, 0.8888], ["C", "1a", 0.1878, 0.2431, 0.3645], ["C", "1a", 0.2356, 0.4556, 0.8235], ["C", "1a", 0.2805, 0.6246, 0.8205], ["C", "1a", 0.3887, 0.7644, 0.34], ["C", "1a", 0.4304, 0.6869, 0.7432], ["C", "1a", 0.5638, 0.0945, 0.5469], ["C", "1a", 0.5684, 0.896, 0.482], ["C", "1a", 0.6078, 0.851, 0.6385], ["C", "1a", 0.6568, 0.6688, 0.5936], ["C", "1a", 0.7691, 0.0124, 0.1702], ["C", "1a", 0.9042, 0.1287, 0.1065], ["C", "1a", 0.9576, 0.4316, 0.3674], ["C", "1a", 0.9475, 0.8533, 0.0181], ["C", "1a", 0.9755, 0.5355, 0.9528], ["O", "1a", 0.5518, 0.5879, 0.6916], ["O", "1a", 0.8168, 0.8383, 0.1098], ["Cl", "1a", 0.0627, 0.9698, 0.6077], ["Cl", "1a", 0.4638, 0.246, 0.0389]], "relaxed_in": "r²SCAN+rVV10", "starting_structure": "a measured one from the Crystallography Open Database"}, "values": {"refractive_index_at_long_wavelengths": 1.71, "electronic_permittivity": 2.91, "refractive_index_at_589_nm": 1.74, "refractive_index_at_589_nm_by_polarisation": {"at 44° from c": 1.59, "at 27° from a": 1.78, "at 14° from b": 1.85}, "birefringence_at_long_wavelengths": 0.219, "birefringence_at_589_nm": 0.259, "abbe_number": 25, "onset_of_direct_absorption_at_1_per_μm_eV": 3.99, "onset_above_band_gap_eV": 0.16, "onset_of_direct_absorption_at_10_per_μm_eV": 4.15, "direct_absorption_at_589_nm_per_μm": 0, "efficiency_of_an_ideal_solar_cell_0.5_μm_thick_by_direct_absorption_percent": 0.0}, "ground_state": {"method": "r²SCAN+rVV10", "program": "dft", "energy_above_hull_meV_per_atom": 170, "magnetic_order": "none"}, "notes_on_the_results": {"notes": ["Every transition is moved up by 0.95 eV, which makes the least direct gap 3.99 eV, as in HSE06. The band gap in HSE06 is 3.83 eV, and without phonons nothing is absorbed between the two.", "The transition across r²SCAN+rVV10's least direct gap, at a point near k = (−0.23, 0.04, 0.21), is weak: its Kane energy 2|p|²/m is 0.11 eV, as a mean over polarisations. The first transition at that point whose mean Kane energy is 1 eV or more lies 1.39 eV higher.", "Some polarisation reaches 1 per μm at 3.99 eV, and at 4.13 eV all of them do, a spread of 0.14 eV. The first polarisation lies at 45° from c and the last at 36° from c, 81° apart.", "Up to 11 eV, the mean ε₂, smoothed by 0.1 eV, has 5 peaks, of which the lowest in energy and the most prominent are 1.9 at 4.4 eV, 2.5 at 5.4 eV, 1.6 at 5.8 eV and 1.2 at 6.7 eV.", "The remaining notes are on the crystal's structure and ground state.", "Its volume ends 6% smaller than in the measured structure from which it began. The calculation leaves out thermal and zero-point expansion."]}, "run_times": {"this_property": ["HSE06 single point with band energies (48 atoms, 3×3×3 k-mesh, bands at 8 k-points): 54 s on 32 vCPUs (AMD EPYC).", "r²SCAN+rVV10 single point with independent-particle optics (48 atoms, 36 k-points, 185 bands, k·p interpolation between the k-points): 46 s on 16 vCPUs (AMD EPYC).", "r²SCAN+rVV10 single point with independent-particle optics (48 atoms, 36 k-points, 1 k-point for the optics, 67 empty bands): 42 s on 16 vCPUs (AMD EPYC).", "Together these used 52 vCPU-minutes."]}}